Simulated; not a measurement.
{"material": "Y₃Ge₅ on GaAs(001)", "family": "semiconductors under one contact", "design": {"semiconductor": "GaAs", "face": "(001)", "contact": "Y3Ge5"}, "name": "Y₃Ge₅ on GaAs(001)", "semiconductor": "GaAs", "semiconductor_face": "(001)", "contact": "Y3Ge5", "contact_structure": "AlB₂ type with ordered vacancies", "contact_space_group": "P-62m", "spin": "none, so any magnetic order is left out", "terminating_element": null, "segregated_element": null, "method": "Periodic cells of alternating semiconductor and contact, each with two interfaces and its own orientation of the contact, which takes the strain. The learned potential PET-MAD chose each cell's endings and arrangement. Our DFT code then relaxed all but the semiconductor's middle in r²SCAN (PAW, 480 eV). A barrier joins r²SCAN's Fermi level to the bulk's HSE06 band edges through the electrostatic potential in that middle, with spin–orbit coupling in the valence edge. It and the interface energy are means of the cell's two interfaces. The interface energy is against the bulk semiconductor and the strained contact, whose strain energy is the learned potential's, at the chemical potentials given, which are in the middle of any range that is left free, and against the pure element for any added atoms. That with no reservoir has each cell at the potentials that favour it least, of those that the two crystals allow. A relaxation has settled once its forces are under 0.12 eV/Å and the next step promises under 0.03 eV, or once they are under 0.35 eV/Å and two steps have gained under 0.03 eV.", "check_against_measurements": {"summary": "The calculated electron barriers were compared with 84 published values, for cleanly laid metals and a few silicides on 16 semiconductors, and their difference between two semiconductors under one contact was 0.42 eV off (root mean square), or 0.38 eV without two partly finished cases. Diamond, SiC, GaN and ZnO were then set aside, as their barriers had been 0.6 to 1.2 eV off in separate checks of changing the contact, and on the other eleven it was 0.30 eV off, against 0.58 eV for predicting none, with barriers that were 0.16 eV too low on average, and nearly 0.4 eV on ZnS, ZnTe and CdTe. The difference between two contacts on one III–V crystal was worse than predicting none, and so was that between two nitrides or other such compounds on Si or Ge. On Ge, counting a later comparison, six of the seven contacts that were calculated under 0.35 eV measure 0.49 to 0.60. The ordered alloys, InAs, GaSb, AlSb, AlP, BP, BAs, BeTe, CdSe, the polar faces of CdS, compound contacts on any of these but Si and Ge, hole barriers, interface energies and the effect of changing the face are unchecked.", "properties": {"electron barrier": {"bar": "missed, with an error in a change of 0.42 eV, against a bar of 0.40 and 1.50 for predicting no change, once two partly finished cases are counted", "least_change_taken_as_resolved": "0.45 eV"}}, "failed": {"a barrier's change between two contacts on one III–V crystal": "an error in a change of 0.22 eV, against a bar of 0.40 and 0.17 for predicting no change", "a barrier's change between two nitrides or other such compounds on Si or Ge": "an error in a change of 0.36 eV, against a bar of 0.40 and 0.26 for predicting no change"}}, "notes": ["arsenic's chemical potential is against its layers as r²SCAN relaxed them, which lie much further apart than in grey arsenic", "every interface is clean and at 0 K; the search lets the outer 3 to 4 Å of each crystal mix, which for a reactive metal can take up most or all of the contact, as that may be only 11 Å thick", "the search is short and can miss the lowest arrangement, and the barriers have no image lowering or band bending", "the k-mesh is shifted to leave out the zone's centre, so states at a band's very edge aren't sampled; a negative barrier means that the Fermi level lies in the band, and its size is rough", "VASP supplied the band edges' small steps from the k-mesh to the true extrema, and the spin–orbit shift"], "caution": "Some of these results are doubtful; see the notes after them.", "electron_barrier_eV": 0.28, "hole_barrier_eV": 0.94, "hse06_band_gap_eV": 1.23, "interface_energy_J_per_m2": -0.24, "interface_energy_with_no_reservoir_J_per_m2": 0.71, "values_are": "means over the cells", "cells_without_a_result": 0, "barrier_standard_error_eV": 0.12, "barrier_standard_error_is": "from the difference between a cell's two interfaces", "chemical_potentials_against_the_elements_eV": {"Ga": -0.45, "As": -0.45, "Y": -1.02, "Ge": -0.61}, "cells": [{"contact_face": "(11-20)", "contact_strains_percent": [0.7, -3.9], "area_angstrom2": 96.5, "formula": "As54Ga48Ge40Y33", "electron_barrier_eV": 0.36, "hole_barrier_eV": 0.87, "interface_energy_J_per_m2": -0.41, "rough_electron_barriers_at_the_semiconductors_upper_and_lower_faces_from_the_field_in_its_middle_eV": [0.64, 0.07], "k_mesh": [4, 2, 1], "largest_force_eV_per_angstrom": 0.059, "relaxation_settled": true, "thickest_mixed_layer_angstrom": 2.5, "contact_atoms": 73, "contact_atoms_over_3.6_angstrom_from_the_semiconductors": 49, "structure_from_the_learned_potential": {"lattice_angstrom": [[8.019, 0.0, 0.0], [0.0, 12.029, 0.0], [0.004, -4.15, 40.835]], "species": ["Ge", "Ge", "Ge", "Ge", "Ge", "Ge", "Ge", "Ge", "Ge", "Ge", "Y", "Y", "Y", "Y", "Y", "Y", "As", "As", "As", "Ga", "As", "As", "As", "Ga", "Y", "Ga", "Ga", "Ga", "Ga", "Y", "As", "As", "As", "As", "As", "As", "Ga", "Ga", "Ga", "Ga", "Ga", "Ga", "As", "As", "As", "As", "As", "As", "Ga", "Ga", "Ga", "Ga", "Ga", "Ga", "As", "As", "As", "As", "As", "As", "Ga", "Ga", "Ga", "Ga", "Ga", "Ga", "As", "As", "As", "As", "As", "As", "Ga", "Ga", "Ga", "Ga", "Ga", "Ga", "As", "As", "As", "As", "As", "As", "Ga", "Ga", "Ga", "Ga", "Ga", "Ga", "As", "As", "As", "As", "As", "As", "Ga", "Ga", "Ga", "Ga", "Ga", "Ga", "As", "As", "As", "As", "As", "As", "Ga", "Ga", "Ga", "Ga", "Ga", "Ga", "As", "As", "As", "As", "Y", "As", "As", "Y", "Y", "Y", "Y", "Y", "Y", "Ge", "Ge", "Ge", "Ge", "Ge", "Ge", "Ge", "Ge", "Ge", "Ge", "Y", "Y", "Y", "Y", "Y", "Y", "Ge", "Ge", "Ge", "Ge", "Ge", "Ge", "Ge", "Ge", "Ge", "Ge", "Y", "Y", "Y", "Y", "Y", "Y", "Ge", "Ge", "Ge", "Ge", "Ge", "Ge", "Ge", "Ge", "Ge", "Ge", "Y", "Y", "Y", "Y", "Y", "Y"], "cartesian_positions_angstrom": [[4.005, 10.218, -16.37], [8.013, 10.212, -15.921], [4.005, 2.419, -15.531], [8.014, 2.426, -15.518], [8.019, 5.87, -15.53], [4.009, 5.607, -15.452], [4.006, 8.142, -14.684], [4.006, 0.028, -14.468], [8.014, 8.166, -14.415], [8.016, 0.195, -14.275], [2.018, 10.127, -13.434], [5.993, 10.131, -13.426], [2.036, 6.183, -13.366], [5.98, 6.182, -13.366], [2.068, 2.292, -13.307], [5.945, 2.294, -13.306], [4.005, 4.373, -12.358], [8.016, 4.327, -12.278], [4.008, 8.142, -12.194], [8.018, 7.955, -11.88], [4.013, 1.112, -11.378], [0.004, 10.347, -11.285], [0.0, 2.043, -11.247], [4.003, 10.574, -11.037], [4.008, 6.025, -9.981], [6.027, 10.086, -9.852], [2.128, 1.905, -9.85], [5.89, 1.905, -9.849], [1.987, 10.081, -9.844], [-0.003, 5.857, -9.788], [6.034, 7.911, -8.699], [1.988, 7.906, -8.696], [5.936, 4.068, -8.676], [2.082, 4.068, -8.679], [6.064, 12.019, -8.371], [1.962, 12.019, -8.371], [4.011, 8.017, -7.147], [8.019, 8.015, -7.137], [8.018, 3.979, -7.145], [4.008, 4.012, -7.067], [4.012, -0.006, -7.052], [8.022, 0.024, -6.978], [4.01, 2.007, -5.67], [4.01, 6.03, -5.688], [4.01, 9.999, -5.691], [8.02, 2.043, -5.654], [8.019, 6.0, -5.72], [8.02, 9.994, -5.676], [6.015, 10.024, -4.253], [6.015, 2.005, -4.253], [6.015, 6.015, -4.253], [2.005, 10.024, -4.253], [2.005, 2.005, -4.253], [2.005, 6.015, -4.253], [6.015, 0.0, -2.835], [6.015, 4.01, -2.835], [6.015, 8.019, -2.835], [2.005, 12.029, -2.835], [2.005, 4.01, -2.835], [2.005, 8.019, -2.835], [0.0, 8.019, -1.418], [0.0, 0.0, -1.418], [0.0, 4.01, -1.418], [4.01, 8.019, -1.418], [4.01, 0.0, -1.418], [4.01, 4.01, -1.418], [0.0, 10.024, 0.0], [0.0, 2.005, 0.0], [0.0, 6.015, 0.0], [4.01, 10.024, 0.0], [4.01, 2.005, 0.0], [4.01, 6.015, 0.0], [2.005, 6.015, 1.418], [2.005, 10.024, 1.418], [2.005, 2.005, 1.418], [6.015, 6.015, 1.418], [6.015, 10.024, 1.418], [6.015, 2.005, 1.418], [2.005, 8.019, 2.835], [2.005, 12.029, 2.835], [2.005, 4.01, 2.835], [6.015, 8.019, 2.835], [6.015, 12.029, 2.835], [6.015, 4.01, 2.835], [4.01, 4.01, 4.253], [4.01, 8.019, 4.253], [4.01, 0.0, 4.253], [8.019, 4.01, 4.253], [8.019, 8.019, 4.253], [8.019, 0.0, 4.253], [4.01, 6.014, 5.682], [3.988, 10.016, 5.668], [3.989, 2.013, 5.669], [8.017, 6.014, 5.682], [8.037, 10.015, 5.669], [8.039, 2.013, 5.669], [6.012, 9.875, 7.032], [6.013, 2.159, 7.031], [2.003, 6.017, 7.117], [6.013, 6.018, 7.124], [2.003, 9.972, 7.134], [2.004, 2.06, 7.135], [6.011, 0.001, 8.233], [2.002, 12.03, 8.52], [2.003, 4.029, 8.565], [2.0, 8.003, 8.566], [6.014, 4.038, 8.575], [6.01, 7.995, 8.575], [4.306, 12.032, 9.857], [7.714, 12.031, 9.856], [3.996, 4.059, 10.021], [3.992, 7.974, 10.022], [0.008, 7.973, 10.021], [0.012, 4.06, 10.023], [4.045, 2.001, 11.413], [4.047, 10.033, 11.412], [7.973, 2.004, 11.416], [7.973, 10.03, 11.412], [1.997, -0.001, 11.351], [3.988, 6.016, 11.484], [0.01, 6.017, 11.487], [6.011, 6.014, 13.508], [6.011, 2.036, 13.524], [6.014, 9.994, 13.522], [2.007, 6.014, 13.556], [2.008, 2.218, 13.672], [2.008, 9.813, 13.675], [0.043, -0.001, 14.246], [3.971, -0.0, 14.265], [4.041, 4.098, 14.533], [7.986, 4.097, 14.51], [4.042, 7.932, 14.526], [7.986, 7.933, 14.505], [8.011, 1.977, 15.906], [8.012, 10.049, 15.907], [4.011, 1.976, 15.92], [4.015, 10.05, 15.914], [2.0, -0.004, 16.999], [6.018, -0.003, 17.01], [1.999, 3.926, 17.029], [6.016, 3.913, 17.039], [2.003, 8.098, 17.035], [6.016, 8.111, 17.046], [4.021, 6.017, 16.259], [8.003, 6.016, 16.232], [4.007, 10.341, 18.466], [8.022, 10.35, 18.477], [4.006, 1.657, 18.477], [8.022, 1.672, 18.475], [4.005, 4.134, 19.221], [8.019, 4.137, 19.237], [4.007, 7.894, 19.252], [8.021, 7.892, 19.25], [2.013, 6.021, 20.446], [6.008, 6.021, 20.446], [2.012, 9.858, 20.575], [6.007, 9.859, 20.573], [2.012, 2.164, 20.576], [6.006, 2.163, 20.574], [4.01, 0.006, 21.119], [8.02, -0.004, 20.969], [4.01, 4.308, 21.809], [8.019, 4.338, 21.816], [4.009, 7.651, 21.911], [8.02, 7.701, 21.852], [4.008, 10.046, 22.806], [8.018, 10.08, 22.776], [4.007, 1.988, 22.856], [8.018, 1.971, 22.781], [1.989, 0.001, 23.814], [6.031, 0.001, 23.811], [1.971, 3.941, 24.021], [6.048, 3.94, 24.02], [1.972, 8.152, 24.088], [6.046, 8.151, 24.086]]}, "structure_relaxed_in_r2scan": {"lattice_angstrom": [[8.019, 0.0, 0.0], [0.0, 12.029, 0.0], [0.002, -4.175, 40.91]], "species": ["Ge", "Ge", "Ge", "Ge", "Ge", "Ge", "Ge", "Ge", "Ge", "Ge", "Y", "Y", "Y", "Y", "Y", "Y", "As", "As", "As", "Ga", "As", "As", "As", "Ga", "Y", "Ga", "Ga", "Ga", "Ga", "Y", "As", "As", "As", "As", "As", "As", "Ga", "Ga", "Ga", "Ga", "Ga", "Ga", "As", "As", "As", "As", "As", "As", "Ga", "Ga", "Ga", "Ga", "Ga", "Ga", "As", "As", "As", "As", "As", "As", "Ga", "Ga", "Ga", "Ga", "Ga", "Ga", "As", "As", "As", "As", "As", "As", "Ga", "Ga", "Ga", "Ga", "Ga", "Ga", "As", "As", "As", "As", "As", "As", "Ga", "Ga", "Ga", "Ga", "Ga", "Ga", "As", "As", "As", "As", "As", "As", "Ga", "Ga", "Ga", "Ga", "Ga", "Ga", "As", "As", "As", "As", "As", "As", "Ga", "Ga", "Ga", "Ga", "Ga", "Ga", "As", "As", "As", "As", "Y", "As", "As", "Y", "Y", "Y", "Y", "Y", "Y", "Ge", "Ge", "Ge", "Ge", "Ge", "Ge", "Ge", "Ge", "Ge", "Ge", "Y", "Y", "Y", "Y", "Y", "Y", "Ge", "Ge", "Ge", "Ge", "Ge", "Ge", "Ge", "Ge", "Ge", "Ge", "Y", "Y", "Y", "Y", "Y", "Y", "Ge", "Ge", "Ge", "Ge", "Ge", "Ge", "Ge", "Ge", "Ge", "Ge", "Y", "Y", "Y", "Y", "Y", "Y"], "cartesian_positions_angstrom": [[4.008, 10.22, -16.385], [8.016, 10.201, -15.988], [4.008, 2.323, -15.562], [8.017, 2.361, -15.51], [8.018, 5.903, -15.562], [4.008, 5.787, -15.589], [4.008, 8.193, -14.701], [4.008, 0.017, -14.418], [8.018, 8.162, -14.448], [8.018, 0.141, -14.307], [2.01, 10.092, -13.403], [6.007, 10.093, -13.402], [2.064, 6.166, -13.42], [5.952, 6.166, -13.419], [2.085, 2.298, -13.279], [5.931, 2.298, -13.278], [4.008, 4.35, -12.331], [8.018, 4.337, -12.245], [4.008, 8.07, -12.197], [8.019, 7.909, -11.934], [4.008, 1.22, -11.268], [-0.001, 10.296, -11.242], [-0.001, 2.006, -11.229], [4.008, 10.674, -11.184], [4.009, 6.037, -10.015], [5.968, 10.062, -9.896], [2.099, 1.94, -9.803], [5.918, 1.939, -9.802], [2.049, 10.062, -9.896], [-0.001, 5.89, -9.82], [6.012, 7.912, -8.67], [2.006, 7.912, -8.67], [5.952, 4.094, -8.629], [2.067, 4.095, -8.629], [6.054, 12.002, -8.385], [1.965, 12.002, -8.385], [4.009, 8.018, -7.139], [8.019, 8.017, -7.146], [8.019, 3.984, -7.121], [4.009, 4.025, -7.06], [4.009, 0.001, -7.061], [8.019, -0.0, -6.995], [4.01, 2.012, -5.665], [4.01, 6.035, -5.672], [4.01, 10.007, -5.682], [8.019, 2.027, -5.657], [8.02, 6.01, -5.704], [8.019, 9.986, -5.667], [6.015, 10.024, -4.253], [6.015, 2.005, -4.253], [6.015, 6.015, -4.253], [2.005, 10.024, -4.253], [2.005, 2.005, -4.253], [2.005, 6.015, -4.253], [6.015, 0.0, -2.835], [6.015, 4.01, -2.835], [6.015, 8.019, -2.835], [2.005, 12.029, -2.835], [2.005, 4.01, -2.835], [2.005, 8.019, -2.835], [0.0, 8.019, -1.418], [0.0, 0.0, -1.418], [0.0, 4.01, -1.418], [4.01, 8.019, -1.418], [4.01, 0.0, -1.418], [4.01, 4.01, -1.418], [0.0, 10.024, 0.0], [0.0, 2.005, 0.0], [0.0, 6.015, 0.0], [4.01, 10.024, 0.0], [4.01, 2.005, 0.0], [4.01, 6.015, 0.0], [2.005, 6.015, 1.418], [2.005, 10.024, 1.418], [2.005, 2.005, 1.418], [6.015, 6.015, 1.418], [6.015, 10.024, 1.418], [6.015, 2.005, 1.418], [2.005, 8.019, 2.835], [2.005, 12.029, 2.835], [2.005, 4.01, 2.835], [6.015, 8.019, 2.835], [6.015, 12.029, 2.835], [6.015, 4.01, 2.835], [4.01, 4.01, 4.253], [4.01, 8.019, 4.253], [4.01, 0.0, 4.253], [8.019, 4.01, 4.253], [8.019, 8.019, 4.253], [8.019, 0.0, 4.253], [4.014, 6.015, 5.678], [3.988, 10.015, 5.663], [3.988, 2.015, 5.663], [8.016, 6.015, 5.678], [8.041, 10.015, 5.663], [8.041, 2.015, 5.664], [6.014, 9.879, 7.028], [6.014, 2.155, 7.029], [2.005, 6.015, 7.107], [6.015, 6.015, 7.126], [2.006, 9.978, 7.131], [2.006, 2.055, 7.132], [6.014, 0.002, 8.218], [2.006, 12.032, 8.506], [2.006, 4.035, 8.552], [2.006, 7.998, 8.548], [6.014, 4.035, 8.574], [6.014, 7.997, 8.57], [4.319, 12.033, 9.846], [7.712, 12.034, 9.844], [3.995, 4.065, 10.02], [3.995, 7.972, 10.015], [0.016, 7.972, 10.013], [0.016, 4.065, 10.018], [4.052, 2.007, 11.394], [4.051, 10.028, 11.39], [7.978, 2.007, 11.392], [7.978, 10.029, 11.388], [2.004, 0.004, 11.356], [3.996, 6.021, 11.474], [0.012, 6.022, 11.47], [6.017, 6.026, 13.5], [6.016, 2.033, 13.513], [6.016, 10.016, 13.509], [2.002, 6.024, 13.541], [2.003, 2.222, 13.659], [2.004, 9.822, 13.658], [0.042, 0.008, 14.354], [3.966, 0.003, 14.339], [4.044, 4.089, 14.492], [7.985, 4.094, 14.477], [4.044, 7.963, 14.514], [7.986, 7.956, 14.516], [8.014, 2.026, 15.924], [8.014, 10.033, 15.935], [4.015, 2.016, 15.931], [4.015, 10.039, 15.939], [2.003, 0.006, 17.047], [6.017, 0.006, 17.031], [2.005, 3.948, 17.023], [6.015, 3.932, 17.018], [2.008, 8.091, 17.037], [6.012, 8.108, 17.031], [4.026, 6.018, 16.201], [8.004, 6.014, 16.217], [4.008, 10.321, 18.528], [8.022, 10.326, 18.525], [4.008, 1.692, 18.518], [8.021, 1.684, 18.514], [4.011, 4.193, 19.211], [8.019, 4.175, 19.208], [4.011, 7.848, 19.222], [8.019, 7.842, 19.221], [2.002, 6.021, 20.516], [6.018, 6.022, 20.518], [2.011, 9.832, 20.635], [6.01, 9.836, 20.629], [2.008, 2.191, 20.594], [6.012, 2.187, 20.59], [4.01, 0.021, 21.005], [8.022, 0.007, 20.843], [4.011, 4.318, 21.853], [8.02, 4.279, 21.837], [4.011, 7.675, 21.963], [8.019, 7.745, 21.898], [4.011, 10.064, 22.824], [8.02, 10.109, 22.824], [4.01, 1.953, 22.803], [8.02, 1.901, 22.784], [1.997, -0.011, 23.831], [6.023, -0.011, 23.833], [1.976, 3.908, 24.044], [6.045, 3.907, 24.044], [1.981, 8.128, 24.156], [6.039, 8.131, 24.154]]}}, {"contact_face": "(11-20)", "contact_strains_percent": [0.7, -3.9], "area_angstrom2": 96.5, "formula": "As51Ga48Ge40Y32", "electron_barrier_eV": 0.35, "hole_barrier_eV": 0.88, "interface_energy_J_per_m2": -0.15, "rough_electron_barriers_at_the_semiconductors_upper_and_lower_faces_from_the_field_in_its_middle_eV": [0.58, 0.11], "k_mesh": [4, 2, 1], "largest_force_eV_per_angstrom": 0.093, "relaxation_settled": true, "thickest_mixed_layer_angstrom": 2.3, "contact_atoms": 72, "contact_atoms_over_3.6_angstrom_from_the_semiconductors": 50, "structure_from_the_learned_potential": {"lattice_angstrom": [[0.0, 8.019, 0.0], [-12.029, 0.0, 0.0], [-2.596, -4.01, 39.707]], "species": ["Ge", "Ge", "Ge", "Ge", "Ge", "Ge", "Ge", "Ge", "Ge", "Y", "Y", "Y", "Y", "Y", "Y", "As", "As", "As", "Ge", "As", "As", "Ga", "Ga", "Ga", "Ga", "Ga", "Ga", "As", "As", "As", "As", "As", "As", "Ga", "Ga", "Ga", "Ga", "Ga", "Ga", "As", "As", "As", "As", "As", "As", "Ga", "Ga", "Ga", "Ga", "Ga", "Ga", "As", "As", "As", "As", "As", "As", "Ga", "Ga", "Ga", "Ga", "Ga", "Ga", "As", "As", "As", "As", "As", "As", "Ga", "Ga", "Ga", "Ga", "Ga", "Ga", "As", "As", "As", "As", "As", "As", "Ga", "Ga", "Ga", "Ga", "Ga", "Ga", "As", "As", "As", "As", "As", "As", "Ga", "Ga", "Ga", "Ga", "Ga", "Ga", "As", "As", "As", "As", "As", "As", "Y", "Y", "Ga", "Ga", "Ga", "Ga", "Ga", "Ga", "As", "As", "As", "As", "Y", "Y", "Y", "Y", "Y", "Y", "Ge", "Ge", "Ge", "Ge", "Ge", "Ge", "Ge", "Ge", "Ge", "Ge", "Y", "Y", "Y", "Y", "Y", "Y", "Ge", "Ge", "Ge", "Ge", "Ge", "Ge", "Ge", "Ge", "Ge", "Ge", "Y", "Y", "Y", "Y", "Y", "Y", "Ge", "Ge", "Ge", "Ge", "Ge", "Ge", "Ge", "Ge", "Ge", "Ge", "Y", "Y", "Y", "Y", "Y", "Y"], "cartesian_positions_angstrom": [[-10.034, 2.007, -16.167], [-9.93, 6.015, -15.033], [-5.934, 6.016, -14.856], [-2.23, 2.005, -14.806], [-5.734, 2.005, -14.793], [-2.687, 6.014, -14.62], [-11.748, 2.006, -14.094], [-8.255, 2.004, -14.063], [-0.11, 6.015, -13.898], [-6.074, 4.004, -12.684], [-6.074, 8.027, -12.684], [-10.041, 8.004, -12.741], [-10.039, 4.022, -12.742], [-1.931, 0.051, -12.629], [-1.927, 3.955, -12.628], [-4.043, 6.013, -11.683], [-4.037, 2.003, -11.619], [-7.999, 6.013, -11.633], [0.005, 6.001, -11.409], [-0.01, 1.997, -11.374], [-7.962, 2.003, -11.366], [-2.127, 6.01, -10.021], [-5.997, 6.011, -9.998], [-9.919, 6.012, -9.999], [-2.116, 1.999, -9.892], [-5.904, 2.002, -9.883], [-10.001, 2.0, -9.862], [-2.04, 7.981, -8.543], [-2.039, 4.037, -8.543], [-5.997, 4.035, -8.528], [-5.997, 7.987, -8.529], [-10.005, 4.041, -8.527], [-10.004, 7.979, -8.525], [-0.007, 4.022, -7.114], [-0.008, 8.001, -7.114], [-8.007, 4.01, -7.087], [-8.006, -0.005, -7.086], [-4.014, 4.021, -7.072], [-4.015, 8.005, -7.071], [-8.014, 6.011, -5.685], [-8.014, 2.002, -5.691], [-4.008, 6.012, -5.668], [-4.011, 2.002, -5.689], [-0.005, 6.011, -5.692], [-0.004, 2.002, -5.717], [-6.015, 2.005, -4.253], [-6.015, 6.015, -4.253], [-2.005, 2.005, -4.253], [-2.005, 6.015, -4.253], [-10.024, 2.005, -4.253], [-10.024, 6.015, -4.253], [-6.015, 4.01, -2.835], [-6.015, 0.0, -2.835], [-2.005, 4.01, -2.835], [-2.005, 0.0, -2.835], [-10.024, 4.01, -2.835], [-10.024, 0.0, -2.835], [-4.01, 0.0, -1.418], [-4.01, 4.01, -1.418], [0.0, 0.0, -1.418], [0.0, 4.01, -1.418], [-8.019, 0.0, -1.418], [-8.019, 4.01, -1.418], [-4.01, 2.005, 0.0], [-4.01, 6.015, 0.0], [0.0, 2.005, 0.0], [0.0, 6.015, 0.0], [-8.019, 2.005, 0.0], [-8.019, 6.015, 0.0], [-2.005, 6.015, 1.418], [-2.005, 2.005, 1.418], [-10.024, 6.015, 1.418], [-10.024, 2.005, 1.418], [-6.015, 6.015, 1.418], [-6.015, 2.005, 1.418], [-2.005, 0.0, 2.835], [-2.005, 4.01, 2.835], [-10.024, 0.0, 2.835], [-10.024, 4.01, 2.835], [-6.015, 0.0, 2.835], [-6.015, 4.01, 2.835], [0.0, 4.01, 4.253], [0.0, 0.0, 4.253], [-8.019, 4.01, 4.253], [-8.019, 0.0, 4.253], [-4.01, 4.01, 4.253], [-4.01, 0.0, 4.253], [0.051, 6.015, 5.674], [0.061, 2.004, 5.652], [-7.989, 6.014, 5.725], [-7.998, 2.005, 5.73], [-4.148, 6.014, 5.655], [-4.06, 2.005, 5.663], [-2.087, 6.019, 6.867], [-1.988, 2.009, 6.926], [-9.947, 6.018, 7.16], [-10.023, 2.006, 7.157], [-5.995, 2.008, 7.197], [-6.064, 6.014, 7.28], [-1.98, -0.008, 8.279], [-1.982, 4.025, 8.279], [-10.015, 4.016, 8.693], [-10.008, 8.02, 8.697], [-6.023, 0.027, 8.769], [-6.027, 3.986, 8.774], [-0.234, 6.022, 9.652], [-8.11, 2.022, 10.132], [-0.14, 3.218, 9.966], [-0.143, 0.8, 9.979], [-3.78, 0.023, 9.889], [-3.782, 3.994, 9.888], [-8.042, 4.818, 10.384], [-8.026, 7.242, 10.366], [-3.091, 6.022, 11.357], [-3.228, 2.013, 11.407], [-10.537, 2.007, 12.004], [-10.684, 6.013, 12.082], [-0.685, 0.026, 12.862], [-0.688, 3.98, 12.857], [-8.853, 4.045, 13.212], [-8.849, 7.984, 13.204], [-4.546, 4.013, 13.125], [-4.547, 8.02, 13.125], [-6.729, 2.008, 13.465], [-6.66, 6.016, 13.788], [-11.074, 2.003, 14.497], [-11.254, 6.013, 14.568], [-2.184, 6.014, 14.512], [-2.26, 2.005, 14.482], [-4.677, 2.001, 15.319], [-4.627, 6.011, 15.36], [-8.603, 2.001, 15.376], [-8.669, 6.013, 15.427], [-6.632, 4.003, 16.406], [-6.632, 8.024, 16.407], [-2.801, 3.996, 16.612], [-2.801, 8.029, 16.612], [-10.522, 3.996, 16.647], [-10.522, 8.029, 16.648], [-0.668, 6.015, 17.085], [-0.653, 2.005, 17.034], [-8.189, 6.012, 17.967], [-8.244, 2.003, 17.943], [-5.083, 6.014, 17.967], [-4.983, 2.005, 17.922], [-2.642, 6.011, 18.811], [-2.578, 2.001, 18.859], [-10.629, 6.01, 18.828], [-10.664, 2.001, 18.883], [-0.612, 4.04, 19.852], [-0.611, 7.986, 19.852], [-8.746, 4.0, 20.111], [-8.746, 8.025, 20.11], [-4.489, 3.988, 20.117], [-4.489, 8.039, 20.116], [-6.612, 6.015, 20.631], [-6.604, 2.004, 20.774], [-2.311, 6.012, 21.347], [-2.144, 2.003, 21.407], [-10.91, 6.014, 21.347], [-11.121, 2.005, 21.418], [-8.583, 6.01, 22.375], [-8.62, 2.0, 22.354], [-4.659, 6.011, 22.36], [-4.636, 2.002, 22.439], [-6.636, 4.006, 23.419], [-6.635, 8.02, 23.418], [-2.683, 3.962, 23.554], [-2.687, 8.067, 23.553], [-10.549, 3.965, 23.55], [-10.548, 8.063, 23.55]]}, "structure_relaxed_in_r2scan": {"lattice_angstrom": [[0.0, 8.019, 0.0], [-12.029, 0.0, 0.0], [-2.61, -4.008, 39.819]], "species": ["Ge", "Ge", "Ge", "Ge", "Ge", "Ge", "Ge", "Ge", "Ge", "Y", "Y", "Y", "Y", "Y", "Y", "As", "As", "As", "Ge", "As", "As", "Ga", "Ga", "Ga", "Ga", "Ga", "Ga", "As", "As", "As", "As", "As", "As", "Ga", "Ga", "Ga", "Ga", "Ga", "Ga", "As", "As", "As", "As", "As", "As", "Ga", "Ga", "Ga", "Ga", "Ga", "Ga", "As", "As", "As", "As", "As", "As", "Ga", "Ga", "Ga", "Ga", "Ga", "Ga", "As", "As", "As", "As", "As", "As", "Ga", "Ga", "Ga", "Ga", "Ga", "Ga", "As", "As", "As", "As", "As", "As", "Ga", "Ga", "Ga", "Ga", "Ga", "Ga", "As", "As", "As", "As", "As", "As", "Ga", "Ga", "Ga", "Ga", "Ga", "Ga", "As", "As", "As", "As", "As", "As", "Y", "Y", "Ga", "Ga", "Ga", "Ga", "Ga", "Ga", "As", "As", "As", "As", "Y", "Y", "Y", "Y", "Y", "Y", "Ge", "Ge", "Ge", "Ge", "Ge", "Ge", "Ge", "Ge", "Ge", "Ge", "Y", "Y", "Y", "Y", "Y", "Y", "Ge", "Ge", "Ge", "Ge", "Ge", "Ge", "Ge", "Ge", "Ge", "Ge", "Y", "Y", "Y", "Y", "Y", "Y", "Ge", "Ge", "Ge", "Ge", "Ge", "Ge", "Ge", "Ge", "Ge", "Ge", "Y", "Y", "Y", "Y", "Y", "Y"], "cartesian_positions_angstrom": [[-9.969, 2.003, -16.629], [-9.908, 6.013, -14.913], [-6.118, 6.012, -14.785], [-2.044, 2.003, -14.778], [-5.773, 2.003, -14.778], [-3.562, 6.012, -14.146], [-11.383, 2.003, -14.225], [-8.329, 2.003, -14.095], [-0.239, 6.013, -13.957], [-5.977, 3.995, -12.673], [-5.977, 8.03, -12.673], [-10.012, 7.972, -12.668], [-10.012, 4.054, -12.669], [-1.943, 0.034, -12.643], [-1.943, 3.972, -12.643], [-4.06, 6.013, -11.45], [-4.002, 2.003, -11.554], [-7.932, 6.013, -11.581], [0.017, 6.012, -11.434], [-0.022, 2.003, -11.476], [-7.918, 2.003, -11.406], [-1.994, 6.013, -9.992], [-6.09, 6.013, -9.899], [-9.941, 6.014, -10.014], [-2.056, 2.004, -9.91], [-5.891, 2.003, -9.889], [-10.012, 2.004, -9.958], [-2.027, 7.998, -8.526], [-2.027, 4.029, -8.526], [-5.998, 4.011, -8.486], [-5.998, 8.015, -8.486], [-9.999, 4.024, -8.553], [-9.999, 8.004, -8.553], [0.006, 4.015, -7.127], [0.006, 8.013, -7.127], [-8.021, 3.997, -7.089], [-8.021, 0.011, -7.089], [-4.0, 4.022, -7.068], [-4.0, 8.005, -7.068], [-8.02, 6.014, -5.684], [-8.021, 2.004, -5.667], [-4.007, 6.014, -5.653], [-4.008, 2.004, -5.674], [0.003, 6.014, -5.693], [0.003, 2.004, -5.702], [-6.015, 2.005, -4.253], [-6.015, 6.015, -4.253], [-2.005, 2.005, -4.253], [-2.005, 6.015, -4.253], [-10.024, 2.005, -4.253], [-10.024, 6.015, -4.253], [-6.015, 4.01, -2.835], [-6.015, 0.0, -2.835], [-2.005, 4.01, -2.835], [-2.005, 0.0, -2.835], [-10.024, 4.01, -2.835], [-10.024, 0.0, -2.835], [-4.01, 0.0, -1.418], [-4.01, 4.01, -1.418], [0.0, 0.0, -1.418], [0.0, 4.01, -1.418], [-8.019, 0.0, -1.418], [-8.019, 4.01, -1.418], [-4.01, 2.005, 0.0], [-4.01, 6.015, 0.0], [0.0, 2.005, 0.0], [0.0, 6.015, 0.0], [-8.019, 2.005, 0.0], [-8.019, 6.015, 0.0], [-2.005, 6.015, 1.418], [-2.005, 2.005, 1.418], [-10.024, 6.015, 1.418], [-10.024, 2.005, 1.418], [-6.015, 6.015, 1.418], [-6.015, 2.005, 1.418], [-2.005, 0.0, 2.835], [-2.005, 4.01, 2.835], [-10.024, 0.0, 2.835], [-10.024, 4.01, 2.835], [-6.015, 0.0, 2.835], [-6.015, 4.01, 2.835], [0.0, 4.01, 4.253], [0.0, 0.0, 4.253], [-8.019, 4.01, 4.253], [-8.019, 0.0, 4.253], [-4.01, 4.01, 4.253], [-4.01, 0.0, 4.253], [0.018, 6.015, 5.647], [0.03, 2.005, 5.643], [-8.034, 6.015, 5.702], [-8.057, 2.005, 5.71], [-4.142, 6.015, 5.642], [-4.073, 2.005, 5.646], [-2.087, 6.015, 6.889], [-2.017, 2.005, 6.94], [-10.02, 6.016, 7.152], [-10.078, 2.006, 7.187], [-6.041, 2.006, 7.146], [-6.086, 6.016, 7.218], [-2.027, -0.005, 8.296], [-2.027, 4.016, 8.296], [-10.135, 4.038, 8.683], [-10.135, 7.993, 8.683], [-6.126, 0.025, 8.665], [-6.126, 3.987, 8.666], [-0.392, 6.015, 9.817], [-8.183, 2.008, 10.133], [-0.297, 3.211, 10.105], [-0.296, 0.8, 10.105], [-3.926, 0.019, 9.81], [-3.926, 3.992, 9.81], [-8.138, 4.811, 10.261], [-8.138, 7.224, 10.259], [-3.24, 6.015, 11.227], [-3.232, 2.006, 11.256], [-10.582, 2.006, 12.029], [-10.62, 6.016, 12.095], [-0.52, 0.036, 13.088], [-0.52, 3.976, 13.088], [-8.731, 4.027, 13.173], [-8.731, 8.004, 13.172], [-4.479, 3.988, 13.091], [-4.48, 8.043, 13.091], [-6.647, 2.006, 12.846], [-6.57, 6.015, 13.777], [-10.638, 2.004, 14.502], [-10.964, 6.014, 14.596], [-2.259, 6.015, 14.446], [-2.365, 2.005, 14.375], [-4.734, 2.006, 15.356], [-4.575, 6.016, 15.407], [-8.194, 2.006, 15.291], [-8.516, 6.016, 15.452], [-6.532, 4.021, 16.55], [-6.532, 8.01, 16.55], [-2.716, 3.998, 16.646], [-2.716, 8.032, 16.646], [-10.39, 3.972, 16.682], [-10.391, 8.058, 16.682], [-0.567, 6.015, 16.935], [-0.552, 2.005, 16.296], [-8.21, 6.015, 18.061], [-8.371, 2.005, 17.974], [-4.908, 6.015, 18.062], [-4.766, 2.005, 17.992], [-2.483, 6.015, 18.824], [-2.342, 2.006, 18.832], [-10.652, 6.015, 18.825], [-10.75, 2.005, 18.91], [-0.516, 4.048, 20.152], [-0.516, 7.981, 20.152], [-8.666, 3.969, 20.225], [-8.666, 8.06, 20.225], [-4.414, 3.959, 20.215], [-4.414, 8.071, 20.216], [-6.524, 6.014, 20.717], [-6.518, 2.005, 20.916], [-2.413, 6.015, 21.354], [-2.375, 2.004, 21.366], [-10.646, 6.014, 21.371], [-10.796, 2.005, 21.465], [-8.47, 6.015, 22.515], [-8.505, 2.005, 22.513], [-4.635, 6.014, 22.503], [-4.619, 2.005, 22.701], [-6.57, 4.03, 23.616], [-6.57, 8.0, 23.616], [-2.582, 3.968, 23.678], [-2.582, 8.061, 23.679], [-10.548, 3.984, 23.703], [-10.548, 8.045, 23.704]]}}, {"contact_face": "(11-21)", "contact_strains_percent": [4.8, -5.1], "area_angstrom2": 64.3, "formula": "As36Ga32Ge26Y22", "electron_barrier_eV": 0.15, "hole_barrier_eV": 1.08, "interface_energy_J_per_m2": -0.15, "k_mesh": [4, 4, 1], "largest_force_eV_per_angstrom": 0.102, "relaxation_settled": true, "thickest_mixed_layer_angstrom": 1.8, "contact_atoms": 48, "contact_atoms_over_3.6_angstrom_from_the_semiconductors": 33, "structure_from_the_learned_potential": {"lattice_angstrom": [[8.019, 0.0, 0.0], [0.0, 8.019, 0.0], [2.503, 3.329, 41.849]], "species": ["Ge", "Y", "Y", "Y", "Ge", "Ge", "Ge", "Ge", "Ge", "Y", "Y", "Y", "Y", "As", "As", "As", "As", "Y", "Ga", "Ga", "Ga", "Ga", "As", "As", "As", "As", "Ga", "Ga", "Ga", "Ga", "As", "As", "As", "As", "Ga", "Ga", "Ga", "Ga", "As", "As", "As", "As", "Ga", "Ga", "Ga", "Ga", "As", "As", "As", "As", "Ga", "Ga", "Ga", "Ga", "As", "As", "As", "As", "Ga", "Ga", "Ga", "Ga", "As", "As", "As", "As", "Ga", "Ga", "Ga", "Ga", "As", "As", "As", "As", "Ga", "Ga", "Ga", "Ga", "As", "As", "As", "As", "Y", "Y", "Y", "Ge", "Y", "Y", "Ge", "Ge", "Ge", "Ge", "Ge", "Ge", "Y", "Y", "Y", "Ge", "Ge", "Ge", "Ge", "Ge", "Y", "Y", "Y", "Ge", "Ge", "Ge", "Ge", "Ge", "Y", "Y", "Y", "Ge", "Ge", "Ge"], "cartesian_positions_angstrom": [[0.701, 3.842, -16.851], [5.698, 2.999, -16.735], [3.107, 5.683, -16.744], [0.626, 0.728, -16.324], [5.822, 7.866, -16.26], [2.788, 2.702, -15.779], [5.606, 5.612, -15.211], [1.391, 6.47, -14.598], [6.352, 1.539, -14.338], [3.857, 0.01, -14.007], [-0.115, 4.08, -13.896], [3.975, 4.004, -13.412], [7.824, 7.795, -12.604], [5.855, 5.854, -12.313], [2.13, 5.888, -12.209], [3.972, 1.778, -11.54], [0.06, 2.355, -11.498], [4.025, 7.171, -10.469], [6.06, 2.074, -10.143], [1.985, 2.094, -10.059], [6.715, 5.911, -9.877], [1.152, 5.965, -9.844], [6.053, 0.033, -8.576], [1.959, 0.038, -8.568], [6.017, 3.971, -8.552], [2.027, 4.04, -8.562], [8.03, 3.94, -7.129], [4.021, 4.075, -7.121], [4.012, 0.028, -7.079], [-0.008, -0.027, -7.038], [4.014, 6.041, -5.678], [4.006, 2.052, -5.708], [8.018, 5.954, -5.697], [8.022, 1.986, -5.667], [6.015, 2.005, -4.253], [6.015, 6.015, -4.253], [2.005, 2.005, -4.253], [2.005, 6.015, -4.253], [6.015, 4.01, -2.835], [6.015, 0.0, -2.835], [2.005, 4.01, -2.835], [2.005, 0.0, -2.835], [0.0, 0.0, -1.418], [0.0, 4.01, -1.418], [4.01, 0.0, -1.418], [4.01, 4.01, -1.418], [0.0, 2.005, 0.0], [0.0, 6.015, 0.0], [4.01, 2.005, 0.0], [4.01, 6.015, 0.0], [2.005, 6.015, 1.418], [2.005, 2.005, 1.418], [6.015, 6.015, 1.418], [6.015, 2.005, 1.418], [2.005, 0.0, 2.835], [2.005, 4.01, 2.835], [6.015, 0.0, 2.835], [6.015, 4.01, 2.835], [4.01, 4.01, 4.253], [4.01, 0.0, 4.253], [8.019, 4.01, 4.253], [8.019, 0.0, 4.253], [4.011, 6.008, 5.69], [4.019, 2.013, 5.692], [8.009, 6.009, 5.674], [8.015, 2.009, 5.691], [1.987, 5.959, 7.072], [2.008, 2.062, 7.084], [6.021, 6.033, 7.095], [6.017, 1.984, 7.113], [1.996, 8.014, 8.402], [6.019, 4.02, 8.511], [1.974, 4.019, 8.598], [6.032, -0.013, 8.574], [4.084, 3.997, 9.944], [0.128, 7.983, 9.916], [7.908, 4.078, 10.016], [3.904, 0.045, 9.868], [8.034, 1.979, 11.607], [0.052, 6.113, 11.534], [4.02, 1.96, 11.4], [4.017, 6.021, 11.612], [2.003, 4.029, 12.13], [6.021, 8.009, 12.126], [2.108, 8.144, 12.75], [2.582, 2.644, 14.565], [4.292, 5.527, 14.72], [7.534, 2.296, 14.713], [4.612, 0.534, 14.58], [6.932, 7.338, 14.903], [1.291, 4.886, 14.911], [4.812, 2.808, 15.957], [0.248, 8.374, 16.942], [2.354, 6.257, 16.962], [7.443, 5.437, 17.204], [2.121, 3.005, 17.429], [5.009, 8.123, 17.419], [7.027, 2.471, 17.673], [4.48, 5.048, 17.688], [2.537, 0.534, 18.99], [0.038, 3.854, 19.664], [5.974, 5.995, 19.743], [5.096, 3.097, 19.884], [2.572, 5.738, 20.02], [-0.268, 0.58, 19.989], [4.687, 8.071, 20.373], [2.16, 2.722, 20.446], [0.178, 6.249, 21.721], [5.707, 1.458, 22.242], [3.712, 3.54, 22.568], [2.698, 0.655, 22.476], [0.181, 3.411, 22.61], [5.362, 6.185, 22.704], [2.348, 5.682, 23.07], [-0.192, 8.431, 23.153], [6.006, 3.959, 24.604]]}, "structure_relaxed_in_r2scan": {"lattice_angstrom": [[8.019, 0.0, 0.0], [0.0, 8.019, 0.0], [2.528, 3.313, 41.875]], "species": ["Ge", "Y", "Y", "Y", "Ge", "Ge", "Ge", "Ge", "Ge", "Y", "Y", "Y", "Y", "As", "As", "As", "As", "Y", "Ga", "Ga", "Ga", "Ga", "As", "As", "As", "As", "Ga", "Ga", "Ga", "Ga", "As", "As", "As", "As", "Ga", "Ga", "Ga", "Ga", "As", "As", "As", "As", "Ga", "Ga", "Ga", "Ga", "As", "As", "As", "As", "Ga", "Ga", "Ga", "Ga", "As", "As", "As", "As", "Ga", "Ga", "Ga", "Ga", "As", "As", "As", "As", "Ga", "Ga", "Ga", "Ga", "As", "As", "As", "As", "Ga", "Ga", "Ga", "Ga", "As", "As", "As", "As", "Y", "Y", "Y", "Ge", "Y", "Y", "Ge", "Ge", "Ge", "Ge", "Ge", "Ge", "Y", "Y", "Y", "Ge", "Ge", "Ge", "Ge", "Ge", "Y", "Y", "Y", "Ge", "Ge", "Ge", "Ge", "Ge", "Y", "Y", "Y", "Ge", "Ge", "Ge"], "cartesian_positions_angstrom": [[0.743, 3.786, -16.873], [5.698, 3.026, -16.759], [3.127, 5.655, -16.751], [0.638, 0.736, -16.366], [5.823, 7.858, -16.268], [2.785, 2.708, -15.787], [5.604, 5.593, -15.217], [1.402, 6.511, -14.635], [6.363, 1.546, -14.377], [3.876, 0.011, -14.009], [-0.1, 4.125, -13.932], [3.956, 4.018, -13.431], [7.819, 7.795, -12.661], [5.869, 5.829, -12.325], [2.092, 5.878, -12.211], [3.974, 1.784, -11.508], [0.053, 2.327, -11.483], [4.041, 7.124, -10.512], [6.063, 2.082, -10.121], [1.978, 2.068, -10.04], [6.71, 5.956, -9.875], [1.15, 5.969, -9.849], [6.043, 0.069, -8.536], [1.968, 0.032, -8.546], [6.015, 3.99, -8.536], [2.024, 4.027, -8.542], [8.028, 3.93, -7.124], [4.018, 4.071, -7.118], [4.012, 0.036, -7.097], [-0.004, -0.018, -7.051], [4.013, 6.048, -5.67], [4.004, 2.049, -5.686], [8.016, 5.962, -5.688], [8.024, 1.984, -5.643], [6.015, 2.005, -4.253], [6.015, 6.015, -4.253], [2.005, 2.005, -4.253], [2.005, 6.015, -4.253], [6.015, 4.01, -2.835], [6.015, 0.0, -2.835], [2.005, 4.01, -2.835], [2.005, 0.0, -2.835], [0.0, 0.0, -1.418], [0.0, 4.01, -1.418], [4.01, 0.0, -1.418], [4.01, 4.01, -1.418], [0.0, 2.005, 0.0], [0.0, 6.015, 0.0], [4.01, 2.005, 0.0], [4.01, 6.015, 0.0], [2.005, 6.015, 1.418], [2.005, 2.005, 1.418], [6.015, 6.015, 1.418], [6.015, 2.005, 1.418], [2.005, 0.0, 2.835], [2.005, 4.01, 2.835], [6.015, 0.0, 2.835], [6.015, 4.01, 2.835], [4.01, 4.01, 4.253], [4.01, 0.0, 4.253], [8.019, 4.01, 4.253], [8.019, 0.0, 4.253], [4.008, 6.01, 5.677], [4.018, 2.011, 5.673], [8.005, 6.008, 5.661], [8.014, 2.006, 5.68], [1.985, 5.958, 7.079], [2.011, 2.06, 7.091], [6.016, 6.039, 7.106], [6.012, 1.972, 7.121], [2.003, 8.012, 8.393], [6.008, 4.014, 8.493], [1.98, 4.016, 8.58], [6.022, -0.015, 8.571], [4.084, 3.989, 9.953], [0.134, 7.998, 9.912], [7.903, 4.074, 9.994], [3.889, 0.023, 9.894], [8.028, 1.988, 11.571], [0.044, 6.096, 11.488], [4.012, 1.95, 11.42], [4.032, 6.013, 11.599], [2.011, 4.033, 12.144], [6.03, 8.017, 12.121], [2.075, 8.138, 12.898], [2.501, 2.662, 14.587], [4.314, 5.532, 14.707], [7.526, 2.322, 14.691], [4.66, 0.492, 14.569], [7.023, 7.344, 14.87], [1.254, 4.975, 14.864], [4.805, 2.807, 15.871], [0.191, 8.384, 16.948], [2.367, 6.215, 16.921], [7.456, 5.462, 17.257], [2.113, 3.035, 17.42], [5.011, 8.112, 17.415], [6.98, 2.5, 17.64], [4.506, 4.992, 17.64], [2.59, 0.604, 19.015], [0.056, 3.787, 19.63], [5.889, 6.029, 19.72], [5.094, 3.095, 19.907], [2.603, 5.759, 20.023], [-0.254, 0.621, 19.996], [4.687, 8.088, 20.411], [2.159, 2.719, 20.468], [0.17, 6.253, 21.671], [5.748, 1.504, 22.288], [3.69, 3.554, 22.575], [2.706, 0.642, 22.502], [0.232, 3.425, 22.648], [5.376, 6.19, 22.731], [2.322, 5.674, 23.075], [-0.199, 8.39, 23.127], [6.046, 3.937, 24.627]]}}], "notes_on_the_results": {"notes": ["in cells 1 and 3 the two interfaces together are rich in the semiconductor's anions, as the search could choose among a face's endings and add atoms; a real contact with fewer to draw on could have another barrier", "at electron barriers under 0.23 eV the Fermi level is inside r²SCAN's own conduction band, whose electrons may hold the barrier up", "in all of its cells the two crystals have mixed, so the interface isn't abrupt: the barrier there is that of the mixed layer found, and not of the contact's own crystal and face, and the interface energy includes the heat of that reaction, as far as this thin cell and short search let it go", "the search could add or remove atoms at the chemical potentials given, as if from a reservoir, and the interface energy includes what that gained; had the two crystals been their only source, with pure elements left over, the same cells would give 0.71 J/m², or less if those elements reacted in turn", "the calculated gap is 0.2 to 0.4 eV narrower than the measured one"]}, "run_times": ["structure search with the learned potential PET-MAD, 3 runs (116 to 175 atoms): 467 to 480 s each on 16 vCPUs (AMD EPYC, Intel Xeon).", "r²SCAN relaxation in our DFT code, 2 runs (171 to 175 atoms): 344 to 625 s each on 60 vCPUs (AMD EPYC).", "r²SCAN single point in our DFT code (175 atoms): 372 s on 60 vCPUs (AMD EPYC).", "r²SCAN single point in our DFT code (171 atoms): 198 s on 60 vCPUs (AMD EPYC).", "r²SCAN relaxation in our DFT code (116 atoms): 325 s on 16 vCPUs (Intel Xeon).", "r²SCAN single point in our DFT code (116 atoms): 480 s on 16 vCPUs (Intel Xeon)."]}